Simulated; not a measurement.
{"property": "adsorption energy", "adsorbate": "CH4", "adsorbate_name": "methane", "adsorbate_formula": "CH4", "surface": "bare monoclinic HfO₂(-111)", "series": ["Adsorption of the hydrides of C, N, O and F on bare monoclinic HfO₂(-111), changing the element", "Adsorption of the fluoromethanes on bare monoclinic HfO₂(-111), changing the number of F", "Adsorption of CHx on bare monoclinic HfO₂(-111), changing the number of H", "Adsorption of compounds of C on bare monoclinic HfO₂(-111), changing the ligands", "Adsorption of the compounds MH4 on bare monoclinic HfO₂(-111), changing the central atom M", "Adsorption of CH4 on bare oxides, changing the oxide", "Adsorption of CH4 on bare HfO₂, changing its form and face", "Adsorption of CH4 on monoclinic HfO₂(-111), changing how the surface is ended"], "definition": "The energy of the slab with one adsorbate, less those of the relaxed clean slab and the free adsorbate, so that a negative one means binding. It has no zero-point, thermal or spin–orbit term.", "method": "Plane-wave PAW DFT, with a dipole correction and Gaussian smearing of 0.01 eV, extrapolated to none. r²SCAN+rVV10 relaxed the slabs at a cutoff of 570 eV with the Γ point. rev-vdW-DF2, RPBE-D3, HSE06-D3 and ωB97M-V are self-consistent single points on those structures, at 510 eV (570 for ωB97M-V). D3 is the dftd3 library's, with zero damping for RPBE and Becke–Johnson damping for HSE06. The free adsorbate is in a box, at Γ. The DFT code's cutoffs are the middle of a smooth edge, and its single points have its search for lower electronic states. The slab's runs have no spin, and that with the adsorbate was tested for a magnetic state.", "slab": "The slab was cut from the bulk crystal, with 3 trilayers, of which the lowest is held. Its back is bare and relaxed. Its cell has 72 O and 36 Hf, and one adsorbate on one side, which is 0.76 per nm².", "search": "The learned potential PET-MAD with D3 proposed poses from 80 starts and 48 further moves. DFT took a few steps in 10 trials, and went on to relax 4. The search was for the whole molecule, and didn't look for its reactions, whose products may lie much lower. Starts were put in contact, so a barrier may lie between the gas and a structure here.", "known_errors": "Against 25 measured energies of small molecules on bare MgO, TiO₂ and ZnO, r²SCAN+rVV10 passed our check. It missed them by 0.12 eV on average (20% of their mean), always binding too strongly, and changes between like cases by 0.08 eV (23%). The other methods' errors in the energies were 9% in rev-vdW-DF2, 17% in RPBE-D3, 24% in HSE06-D3 and 19% in ωB97M-V. In 76 adsorptions of molecules on silicon and, less often, its oxide and nitride, mostly weak ones, the mean differences from our values corrected to CCSD(T) were 8% (0.05 eV) for r²SCAN+rVV10, 10% for rev-vdW-DF2, 12% for ωB97M-V, 15% for RPBE-D3 and 17% for HSE06-D3. In 70 random cases, two searches that were at least as thorough as this one differed by over 0.05 eV in five (by up to 1.2 eV, or about 50%), and in a sixth only one of them found a minimum with the molecule whole. So a lower structure is missed in a few per cent or more. In 25 cases, 1.3 to 2 times the area moved the energy by 0.02 eV on average (1%), and 0.19 at most. In 27 cases on nine crystalline faces, a slab half as thick again moved it by 0.01 eV on average (1%) and 0.08 at most, but on rutile TiO₂(110) the thickness moved it by up to 0.3 eV (12%).", "adsorption_energy_eV": {"r²SCAN+rVV10": -0.31, "rev-vdW-DF2": -0.22, "RPBE-D3": -0.22, "HSE06-D3": -0.31, "ωB97M-V": -0.31}, "agreement": "The 5 functionals agree on the sign. They span 0.09 eV, or 29% of r²SCAN+rVV10's value.", "in_r²SCAN+rVV10": {"geometry": {"about": "A bond here is a distance within 0.4 Å of the sum of two covalent radii, or 0.3 Å with H, and a partial one within about 0.7 Å.", "binding": "Its H is near enough to the surface's Hf for a long or partial bond.", "bonds_to_the_surface": {"adsorbate H (which had bonds to 1 C) to surface Hf (which had bonds to 6 O)": {"ang": [2.59], "bond_index_ICOBI": [0.03]}}, "height_of_its_lowest_C_over_the_outermost_O_ang": 1.85, "its_most_changed_bonds_free_and_adsorbed_ang": {"C–H": [[1.087, 1.095], [1.087, 1.092], [1.088, 1.088], [1.088, 1.088]]}, "largest_move_in_the_slab_but_for_H_ang": {"O": 0.06}, "shortest_distance_to_its_periodic_images_ang": 10.26}, "parts_of_the_energy_eV": {"straining_the_slab": 0.02, "straining_the_adsorbate": 0.02, "joining_the_two_in_those_shapes": -0.35}, "rVV10's_term_within_the_whole_eV": -0.14, "bader_charges_e": {"net_on_the_adsorbate's_atoms": 0.01, "at_its_closest_bonds_before_and_after": {"adsorbate H (which had bonds to 1 C)": [-0.01, -0.02], "surface Hf (which had bonds to 6 O)": [2.69, 2.7]}}, "dipole_of_the_free_adsorbate_debye": 0.0, "shift_of_the_vacuum_level_on_adsorption_eV": -0.17, "vibrations": {"about": "Harmonic and unscaled. The slab is fixed. Modes against the surface are rough, and those under 100 cm⁻¹ aren't listed.", "free_per_cm": [3151, 3149, 3149, 3031, 1561, 1561, 1326, 1325, 1325], "adsorbed_per_cm": [3151, 3121, 3092, 2983, 1580, 1552, 1358, 1338, 1279, 282, 162, 137, 115], "change_of_zero_point_energy_on_adsorption_eV": 0.04}, "structure": {"about": "In Å, from the slab's nearest atom, with z along the outward normal.", "cell_ang": [[11.87, 0.0, 0.0], [-4.945, 11.033, 0.0], [0.0, 0.0, 26.0]], "adsorbate": ["C 1.89 1.75 2.30", "H 1.02 1.23 1.89", "H 2.65 1.02 2.55", "H 1.55 2.26 3.20", "H 2.30 2.51 1.63"], "nearest_atoms_of_the_slab": ["O 0.00 0.00 0.00", "O 3.22 2.13 -0.74", "Hf 1.20 1.56 -0.68", "O 3.32 4.59 0.45", "O 0.60 3.64 -0.10", "O 2.44 -0.19 -0.47", "Hf 4.42 3.80 -0.98", "Hf 1.81 5.49 -0.46", "Hf 1.15 -1.87 -0.45", "O -0.83 2.02 -1.47"]}}, "orbital_levels_from_the_vacuum_eV": {"about": "A thin slab's edges differ from a thick crystal's, and may be those of either face. An empty level within 1.2 eV of the vacuum is left out.", "r²SCAN+rVV10": {"clean_slab_over_the_whole_zone": {"highest_filled": -6.84, "lowest_empty": -2.36}, "free_adsorbate": {"highest_filled": -9.78}, "clean_slab_on_the_mesh": {"highest_filled": -6.86, "lowest_empty": -2.3}, "with_the_adsorbate_on_the_mesh": {"highest_filled": -6.69, "lowest_empty": -2.13, "shares_of_those_on_the_adsorbate": [0.0, 0.0]}}, "HSE06": {"clean_slab_over_the_whole_zone": {"highest_filled": -7.52, "lowest_empty": -1.91}, "free_adsorbate": {"highest_filled": -10.58}, "with_the_adsorbate_on_the_mesh": {"highest_filled": -7.38, "lowest_empty": -1.71, "shares_of_those_on_the_adsorbate": [0.0, 0.03]}}}, "runs_below": "They are those on the slab with its adsorbate, and any that ran out of memory. The references' had like inputs, and are left out with their warnings. The first steps were stopped after six on purpose, which the DFT code can call a failure.", "run_times": ["search for poses with the learned potential PET-MAD-S 1.6.0 and D3 (113 atoms): 1,746 s on 16 vCPUs (AMD EPYC).", "r²SCAN+rVV10 first steps from several poses in the DFT code, 3 runs (113 atoms): 293 to 543 s each on 8 vCPUs (AMD EPYC).", "r²SCAN+rVV10 relaxation, 4 runs (113 atoms): 70 to 399 s each on 8 vCPUs (AMD EPYC, Intel Xeon).", "r²SCAN+rVV10 forces at displaced structures, for vibrations, in the DFT code (113 atoms): 1,546 s on 8 vCPUs (AMD EPYC).", "r²SCAN+rVV10 single point (113 atoms): 538 s on 8 vCPUs (AMD EPYC).", "rev-vdW-DF2 and RPBE single points (113 atoms): 73 s on 8 vCPUs (AMD EPYC).", "HSE06 single point (113 atoms): 23 s on one H200.", "ωB97M-V single point (113 atoms): 39 s on one H200."]}